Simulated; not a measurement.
{"formula": "TiNi3", "space_group": "P6_3/mmc", "property": "the elastic constants, and the bulk, shear and Young's moduli, in a hybrid", "method": {"name": "small strains in a hybrid, starting from the crystal as relaxed in B3LYP", "program": "dft", "run_in": "B3LYP", "as_run": ["The DFT code strained the relaxed crystal in B3LYP. Its stresses are corrected for a coarse k-mesh by runs of r²SCAN. r²SCAN has next to no gap there, so that correction is rough. With unscreened exchange a metal's shear constants may be further off."], "in_general": "The crystal is strained slightly along each independent direction, in the hybrid that relaxed it and its own magnetic order. Each cell's atoms are relaxed on a coarse k-mesh, and r²SCAN's change of stress on a fine one corrects for that, except in a magnetic or correlated insulator, or where a strain nearly closes r²SCAN's gap. The moduli are Hill's means at 0 K. The DFT code relaxes the crystal and each strained cell's atoms, and gives the stresses. Our own scripts combine them and fit the constants.", "caveats": ["Those differ slightly, which adds to the error of any difference between the runs, and can by itself fail a check."]}, "caution": "Some of these results are doubtful; see the notes after them.", "values": {"bulk_modulus_in_GPa": 193, "shear_modulus_in_GPa": 91, "Young's_modulus_in_GPa": 236}, "structure": {"cell": {"a": 5.1, "c": 8.349}, "sites": [["Ti", "2a", 0, 0, 0], ["Ti", "2c", "1/3", "2/3", 0.25], ["Ni", "6g", 0.5, 0, 0], ["Ni", "6h", 0.829, 0.658, 0.25]], "relaxed_in": "B3LYP", "starting_structure": "a measured one from the Crystallography Open Database"}, "notes_on_the_results": {"notes": ["The DFT code strained the relaxed crystal in B3LYP. Its stresses are corrected for a coarse k-mesh by runs of r²SCAN. r²SCAN has next to no gap there, so that correction is rough. With unscreened exchange a metal's shear constants may be further off.", "Elastic constants in GPa (atoms relaxed under strains of about 2%, x along a and y in the plane of a and b): C₁₁ = 325, C₁₂ = 125, C₁₃ = 127, C₃₃ = 329, C₄₄ = 79.4.", "A polycrystal, by Hill's mean: bulk modulus 193 GPa, shear modulus 91.2 GPa, Young's modulus 236 GPa, Poisson's ratio 0.30.", "With 48 k-points on the coarse mesh in place of 32, the bulk and shear moduli are 193 and 92.7 GPa, and single strains' stiffnesses move by up to 6%.", "Held at the hybrid's lattice and not its own, and with its atoms relaxed, r²SCAN gives a bulk modulus of 185 GPa and a shear modulus of 97.9 GPa."], "on_the_method": {"caveats": ["With 48 k-points on the coarse mesh in place of 32, the bulk and shear moduli are 193 and 92.7 GPa, and single strains' stiffnesses move by up to 6%."]}}, "run_times": {"this_calculation": ["r²SCAN relaxation in a fixed cell for the elastic constants, 5 runs (16 atoms, 847 k-points): from 26 s (3 steps) to 3.1 min (4 steps) on 16 vCPUs (AMD EPYC), summing to 7.1 min.", "B3LYP relaxation in a fixed cell for the elastic constants, 4 runs (16 atoms, 32 k-points): from 80 s (4 steps) to 5.4 min (5 steps) on 16 vCPUs (AMD EPYC), summing to 14 min.", "r²SCAN single point for the elastic constants, 8 runs (16 atoms): from 5 s (32 k-points) to 12 s (48 k-points) on 4 vCPUs, summing to 66 s.", "r²SCAN single point for the elastic constants, 4 runs (16 atoms, 847 k-points): 12 to 63 s each on 16 vCPUs, summing to 2.2 min.", "B3LYP single point for the elastic constants, 4 runs (16 atoms, 48 k-points): 47 s to 3.0 min each on 16 vCPUs, summing to 7.5 min.", "Together these used 8.3 vCPU-hours."]}}